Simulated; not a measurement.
{"formula": "V3GaCN", "space_group": "P-3m1", "property": "magnetic moments under pressure", "method": {"name": "r²SCAN, from cells of slightly less and more volume with the shape and atoms relaxed, at 0 K", "program": "dft", "known_error": "In our tests of r²SCAN on three strongly magnetic metals, the net moment's fall with pressure was within 12% of the measured one in two of them, but three times too small in YFe₂, and in 29 crystals whose d ln m/d ln V was 1 or more, another meta-GGA found no magnetic order in half, and typically differed by a factor of two in the rest."}, "notes": ["The remaining notes are on the crystal's structure and ground state.", "r²SCAN can give a metal moments that are too large, or that the real one lacks, and can choose the wrong order."], "caution": "Some of these results are doubtful; see the notes after them.", "structure": {"cell": {"a": 2.918, "c": 17.696}, "sites": [["V", "1a", 0, 0, 0], ["V", "1b", 0, 0, 0.5], ["V", "2d", "1/3", "2/3", 0.1308], ["V", "2d", "1/3", "2/3", 0.3706], ["Ga", "2c", 0, 0, 0.2511], ["C", "2d", "1/3", "2/3", 0.5697], ["N", "2d", "1/3", "2/3", 0.9316]], "relaxed_in": "r²SCAN", "starting_structure": "a calculated one from the Open Quantum Materials Database"}, "values": {"log_moment_slope_with_log_volume": 4.17, "hydrostatic_bulk_modulus_GPa": 187}, "ground_state": {"method": "r²SCAN", "program": "dft", "energy_above_hull_meV_per_atom": 54, "magnetic_order": "antiferromagnetic"}, "notes_on_the_results": {"notes": ["With 2% less and more volume (steps of 0.02 in ln V), and the shape and atoms relaxed, in the same magnetic order, the pressure changes by +3.90 and −3.58 GPa, which is a bulk modulus of 187 GPa. Each 1% of volume changes a by 0.35% and c by 0.31%.", "The integral of the spin density's size, which is 0.43 μB per atom, changes by −8.45% when squeezed and by +8.23% when stretched, so d ln m/d ln V is 4.17.", "Its elastic constants didn't settle whether the structure is mechanically stable, and these results are for it with its symmetry kept.", "The remaining notes are on the crystal's structure and ground state.", "In its magnetic order, a distortion strains the crystal by up to 0.5% and shifts atoms by up to 0.02 Å, which is averaged out in the structure that is given."]}, "run_times": {"this_property": ["r²SCAN relaxation in a fixed cell, 7 runs (24 atoms, 336 k-points, spin-polarised): from 2.4 min (5 steps) to 5.4 min (4 steps) on 16 vCPUs, summing to 27 min."]}}